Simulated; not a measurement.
{"formula": "Rb2LiPaTe4", "space_group": "P2/m", "property": "band gap", "method": {"name": "HSE06, without phonons or spin–orbit coupling, but for the values that name the coupling", "program": "dft", "known_error": "In our three tests on gaps that end in an empty f level, HSE06 without spin–orbit coupling lay 0 to 1.1 eV above the measured optical gap."}, "notes": ["HSE06's band edges were sought on its k-mesh, at points where the ground state's bands lie at or near their edges, and where its own levels pointed to a narrower gap. So a place that symmetry doesn't fix is usually taken from those bands, and is only rough.", "The change that spin–orbit coupling makes to the gap is from HSE06 made self-consistent with it.", "Coordinates of k are in the reciprocal axes of the conventional cell.", "The remaining notes are on the crystal's structure and ground state.", "Few compounds of Pa have been made, so a missing competing phase is likelier than usual."], "structure": {"cell": {"a": 7.607, "b": 4.568, "c": 8.72, "beta": 107.26}, "sites": [["Rb", "1a", 0, 0, 0], ["Rb", "1e", 0.5, 0.5, 0], ["Li", "1f", 0, 0.5, 0.5], ["Pa", "1g", 0.5, 0, 0.5], ["Te", "2m", 0.2459, 0, 0.6949], ["Te", "2n", 0.2715, 0.5, 0.3039]], "relaxed_in": "r²SCAN+rVV10", "starting_structure": "a calculated one from the Alexandria database"}, "values": {"band_gap_eV": 1.64, "gap_type": "indirect, but nearly direct", "valence_top_at": "near k = (0.24, 0.1, −0.35)", "conduction_bottom_at": "zone-boundary point k = (0.5, 0.5, 0)", "least_direct_gap_eV": 1.66, "least_direct_gap_at": "zone-boundary point k = (0.5, 0.5, 0)", "band_gap_with_spin_orbit_eV": 1.43, "gap_type_with_spin_orbit": "indirect", "least_direct_gap_with_spin_orbit_eV": 1.48}, "ground_state": {"method": "r²SCAN+rVV10", "program": "dft", "energy_above_hull_meV_per_atom": 40, "band_gap_eV": 0.96, "band_gap_with_spin_orbit_eV": 0.71, "magnetic_order": "none"}, "run_times": {"this_property": ["HSE06 single point with band energies, 2 runs (8 atoms): 50 s (12 k-points, bands at 3 k-points) and 4.0 min (50 k-points, bands at 8 k-points) on 16 vCPUs (Intel Xeon).", "HSE06+SOC single point with band energies (8 atoms, 12 k-points, bands at 3 k-points): 5.4 min on 16 vCPUs (Intel Xeon).", "Together these used 2.7 vCPU-hours."]}}